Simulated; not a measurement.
{"formula": "BaTiO3", "space_group": "P4mm", "property": "the elastic constants, and the bulk, shear and Young's moduli", "method": {"name": "small strains, starting from the crystal as relaxed in LAK", "program": "VASP 6.6.1", "run_in": "LAK", "as_run": ["VASP strained the relaxed crystal, in LAK."], "in_general": "The cell is strained slightly along each independent direction, its atoms are relaxed, and the elastic constants are read from the stresses, in the ground state's own method and magnetic order. The moduli are Hill's means for a dense polycrystal at 0 K. They say how a perfect crystal gives at first, and nothing of when it yields or breaks. Our DFT code, VASP or ABINIT gives the forces and stresses, and our own scripts fit the constants to them. Outside our DFT code they also relax the atoms, and they correct VASP's stress for its cutoff."}, "notes": ["VASP strained the relaxed crystal, in LAK."], "caution": "Some of these results are doubtful; see the notes after them.", "structure": {"cell": {"a": 3.996, "c": 4.21}, "sites": [["Ba", "1a", 0, 0, 0], ["Ti", "1b", 0.5, 0.5, 0.4805], ["O", "1b", 0.5, 0.5, 0.0508], ["O", "2c", 0.5, 0, 0.528]], "relaxed_in": "LAK", "starting_structure": "a measured one from the Crystallography Open Database"}, "values": {"bulk_modulus_in_GPa": null, "shear_modulus_in_GPa": null, "Young's_modulus_in_GPa": null}, "notes_on_the_results": {"notes": ["Stiffness: no reliable result. Two cells with opposite strains lie on average 0.91 meV per atom lower than they would if their stress were linear in the strain, so the stresses give no reliable elastic constants. That happens where the atoms are about to shift off their places, and any strain of that kind tips them.", "A linear fit to the stresses all the same gives, in GPa, C₁₁ = 273, C₁₂ = 115, C₁₃ = 85.6, C₃₃ = 98.7, C₄₄ = 68.9, C₆₆ = 128 (atoms relaxed under strains of about 1%, x along a and y in the plane of a and b). Hill's mean of those gives a bulk modulus of 116 GPa and a shear modulus of 68.4 GPa. These numbers may be far off, and don't count as results."]}, "run_times": {"this_calculation": ["The learned potential PET-OMat, finite-difference Hessian to precondition DFT's relaxation, 5 runs (5 atoms): 8 s each on 4 vCPUs (AMD EPYC), summing to 40 s.", "VASP, LAK relaxation in a fixed cell for the elastic constants, 2 runs (5 atoms, 250 k-points, 11 steps): 2.6 to 6.2 min each on 16 vCPUs.", "VASP, LAK relaxation in a fixed cell for the elastic constants, 3 runs (5 atoms, 250 k-points): from 83 s (2 steps) to 2.8 min (4 steps) on 4 vCPUs (AMD EPYC), summing to 6.4 min.", "Together these used 2.8 vCPU-hours."]}}